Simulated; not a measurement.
{"material": "amorphous BeTiO₃ on Si", "family": "amorphous insulators on silicon, germanium and other cubic channels", "design": {"channel": "Si", "host": "Be", "guest": "Ti", "share": 0.5, "nitrogen": 0}, "what": "one periodic stack of amorphous BeTiO₃ and Si(001), with two interfaces", "formula": "Be26Ti26O94Si88", "method": "A stack is periodic, with two abrupt interfaces on Si(001), and has no native oxide, interlayer, hydrogen or fixed charge. The insulator has just enough extra anions to take the electrons of the faces' cut bonds. The insulator was melted and quenched between the faces by the learned potential PET-MAD, with every mass set to 25 u, under restraints that keep the channel whole, its back bonds free of anions, the anions apart and the film unpolarised. Then r²SCAN relaxed it for up to about eight steps at one k-point, with the channel's inner planes held, and lined up the two sides by the potentials at their atoms. The insulator's edges are medians over 6 cells of the glass alone, which PET-MAD quenched and r²SCAN relaxed. They are from PBE0 with 1/ε∞ of exact exchange, in one snapshot of PET-MAD's zero-point and 300 K vibrations. The channel's edges are HSE06's at r²SCAN's lattice, with the valence edge raised as spin–orbit coupling raises r²SCAN's. The code is our DFT code, but for the channel's lattice and spin–orbit shift and the glass's ε∞, which are VASP's.", "check_against_measurements": {"summary": "This method failed its check, against internal photoemission from one group on 12 channels and photoemission from seven groups on silicon. Between channels, a change in the insulator's conduction edge over the channel's valence edge was 0.68 eV off (root mean square), where 0.5 was allowed and predicting no change gives 0.70. A change of insulator was 0.69 eV off for electrons, against 0.64, and 0.87 for holes, against 0.92. Without silica, both were about twice as far off as predicting no change. Against internal photoemission, the conduction edges of insulators other than silica lay 0.5 eV too low on silicon, on average, and 0.5 eV too high on germanium. Barriers for holes were 0.7 eV too high on average, and Al₂O₃'s and HfO₂'s on silicon 0.9 to 2.3 eV too high. Nine of the alloy channels weren't compared, SiGe among them. The channel's gap, which the barrier for electrons subtracts, is unchecked, as are the density, the permittivity and the bonds.", "properties": {}}, "caveats": ["The potential feels no long-range field, and it sets where the ions near the interface end up, and so the interface's dipole. Melting eight pairs again in r²SCAN moved their mean barriers by up to 0.7 eV, and the standard errors leave that out.", "A stack has a gap if r²SCAN gives it over 0.3 eV at its one k-point. The others are averaged in, and the mean is unsound if they are the majority.", "By our own rule, a cell is partly crystallised if its cations' strongest Bragg peak is over half a perfect crystal's. Glassy ones have 0.15 to 0.4 of it, and some lie between.", "The hybrid's gaps of these glasses can miss those of real films by about 2 eV either way. Silica's is 9.9 eV against a measured 8.9 (Afanas'ev and Stesmans, 2000)."], "against_photoemission": "This very pair wasn't compared. In the check's TiO₂ on Si, the barrier for holes is 1.13 eV above one group's measured value. This design may miss by another amount.", "this_stack": {"electron_barrier_ev": null, "hole_barrier_ev": null, "r2scan_gap_at_one_k_point_ev": 0.121}, "mean_of_all_stacks": {"electron_barrier_ev": null, "hole_barrier_ev": null, "percent_with_a_gap": 20.0}, "partly_crystallised": false, "strongest_bragg_peak_of_the_cations": 0.272, "mean_atom_of_the_channel_faces": {"bonds_to_insulator_anions": 2.0, "bonds_to_insulator_cations": 0.0, "bonds_along_the_face": 0.0, "share_with_under_four_bonds": 0.0}, "largest_force_left_ev_angstrom": 0.107, "quench_ps": 15.0, "structure_from_learned_potential": {"lattice_angstrom": [[10.88, 0.0, 0.0], [0.0, 10.88, 0.0], [0.0, 0.0, 29.694]], "sites_fractional": [["Si", 0.0266, 0.0269, 0.4583], ["Si", 0.2297, 0.2376, 0.4561], ["Si", 0.0066, 0.5205, 0.4587], ["Si", 0.2234, 0.7173, 0.4607], ["Si", 0.5131, 0.0286, 0.4487], ["Si", 0.7292, 0.2176, 0.4587], ["Si", 0.5273, 0.5299, 0.4616], ["Si", 0.7378, 0.7373, 0.4571], ["Si", 0.117, 0.378, 0.4129], ["Si", 0.372, 0.1387, 0.4074], ["Si", 0.1289, 0.8735, 0.4154], ["Si", 0.3747, 0.6218, 0.4146], ["Si", 0.6272, 0.3759, 0.4165], ["Si", 0.8762, 0.1219, 0.4121], ["Si", 0.6259, 0.8767, 0.4114], ["Si", 0.8767, 0.6312, 0.4107], ["Si", 0.9972, 0.2512, 0.3665], ["Si", 0.2507, 0.9987, 0.3669], ["Si", 0.0031, 0.7554, 0.3666], ["Si", 0.2502, 0.498, 0.3676], ["Si", 0.5046, 0.2595, 0.3658], ["Si", 0.7522, 0.9983, 0.3658], ["Si", 0.497, 0.7495, 0.3673], ["Si", 0.7511, 0.4988, 0.3677], ["Si", 0.125, 0.125, 0.3206], ["Si", 0.375, 0.375, 0.3206], ["Si", 0.125, 0.625, 0.3206], ["Si", 0.375, 0.875, 0.3206], ["Si", 0.625, 0.125, 0.3206], ["Si", 0.875, 0.375, 0.3206], ["Si", 0.625, 0.625, 0.3206], ["Si", 0.875, 0.875, 0.3206], ["Si", 0.0, 0.0, 0.2748], ["Si", 0.25, 0.25, 0.2748], ["Si", 0.0, 0.5, 0.2748], ["Si", 0.25, 0.75, 0.2748], ["Si", 0.5, 0.0, 0.2748], ["Si", 0.75, 0.25, 0.2748], ["Si", 0.5, 0.5, 0.2748], ["Si", 0.75, 0.75, 0.2748], ["Si", 0.125, 0.375, 0.229], ["Si", 0.375, 0.125, 0.229], ["Si", 0.125, 0.875, 0.229], ["Si", 0.375, 0.625, 0.229], ["Si", 0.625, 0.375, 0.229], ["Si", 0.875, 0.125, 0.229], ["Si", 0.625, 0.875, 0.229], ["Si", 0.875, 0.625, 0.229], ["Si", 0.0, 0.25, 0.1832], ["Si", 0.25, 0.0, 0.1832], ["Si", 0.0, 0.75, 0.1832], ["Si", 0.25, 0.5, 0.1832], ["Si", 0.5, 0.25, 0.1832], ["Si", 0.75, 0.0, 0.1832], ["Si", 0.5, 0.75, 0.1832], ["Si", 0.75, 0.5, 0.1832], ["Si", 0.125, 0.125, 0.1374], ["Si", 0.375, 0.375, 0.1374], ["Si", 0.125, 0.625, 0.1374], ["Si", 0.375, 0.875, 0.1374], ["Si", 0.625, 0.125, 0.1374], ["Si", 0.875, 0.375, 0.1374], ["Si", 0.625, 0.625, 0.1374], ["Si", 0.875, 0.875, 0.1374], ["Si", 0.0048, 0.9976, 0.0904], ["Si", 0.2458, 0.2538, 0.0907], ["Si", 0.0034, 0.4961, 0.0902], ["Si", 0.253, 0.7492, 0.0898], ["Si", 0.4997, 0.999, 0.0901], ["Si", 0.7519, 0.2476, 0.091], ["Si", 0.5021, 0.4976, 0.0928], ["Si", 0.7502, 0.7482, 0.0918], ["Si", 0.1242, 0.3762, 0.0401], ["Si", 0.3727, 0.1287, 0.0465], ["Si", 0.1323, 0.8742, 0.0421], ["Si", 0.3816, 0.6215, 0.0462], ["Si", 0.623, 0.3702, 0.0468], ["Si", 0.8794, 0.1253, 0.0451], ["Si", 0.6242, 0.8696, 0.0447], ["Si", 0.8757, 0.6199, 0.0465], ["Si", 0.0174, 0.2258, 0.9944], ["Si", 0.2356, 0.0284, 0.9977], ["Si", 0.9784, 0.7657, 0.0017], ["Si", 0.2765, 0.4864, 0.9976], ["Si", 0.4761, 0.2707, 0.0002], ["Si", 0.7744, 0.9751, 0.0034], ["Si", 0.5299, 0.7158, 0.9987], ["Si", 0.7343, 0.5072, 0.0018], ["O", 0.0119, 0.7199, 0.6765], ["O", 0.3493, 0.3275, 0.6667], ["O", 0.8296, 0.5261, 0.6586], ["O", 0.402, 0.7133, 0.75], ["O", 0.2033, 0.4313, 0.5902], ["O", 0.2663, 0.3999, 0.8785], ["O", 0.7286, 0.0239, 0.955], ["O", 0.9534, 0.2766, 0.8601], ["O", 0.3899, 0.0889, 0.6781], ["O", 0.3388, 0.833, 0.6769], ["O", 0.7701, 0.6683, 0.7709], ["Ti", 0.9728, 0.9426, 0.6449], ["Ti", 0.4871, 0.2422, 0.6752], ["O", 0.158, 0.3529, 0.7258], ["O", 0.575, 0.7369, 0.6786], ["Ti", 0.2476, 0.8226, 0.6189], ["O", 0.7586, 0.9355, 0.849], ["Be", 0.6188, 0.9888, 0.7712], ["O", 0.1678, 0.6334, 0.873], ["Ti", 0.8406, 0.3762, 0.5436], ["O", 0.9204, 0.0479, 0.8925], ["O", 0.5329, 0.0805, 0.7941], ["O", 0.1432, 0.8494, 0.7422], ["Ti", 0.0139, 0.6721, 0.8942], ["Ti", 0.5418, 0.5661, 0.6578], ["Ti", 0.8683, 0.387, 0.9066], ["O", 0.7988, 0.2517, 0.5061], ["Be", 0.2151, 0.7736, 0.863], ["Ti", 0.746, 0.4244, 0.6981], ["Ti", 0.373, 0.6303, 0.813], ["O", 0.0884, 0.0143, 0.8175], ["O", 0.4745, 0.3638, 0.5797], ["Be", 0.1252, 0.6205, 0.666], ["Be", 0.6035, 0.3312, 0.6037], ["O", 0.6995, 0.269, 0.8001], ["O", 0.4182, 0.9655, 0.4834], ["O", 0.9641, 0.2568, 0.9433], ["O", 0.1436, 0.9396, 0.6525], ["O", 0.35, 0.9579, 0.7594], ["O", 0.0116, 0.6213, 0.759], ["Ti", 0.8987, 0.6884, 0.6347], ["Be", 0.301, 0.8243, 0.768], ["O", 0.775, 0.4193, 0.8539], ["O", 0.6231, 0.5404, 0.718], ["O", 0.5437, 0.62, 0.8061], ["O", 0.2425, 0.553, 0.9515], ["O", 0.3896, 0.5803, 0.67], ["Ti", 0.1393, 0.3176, 0.8501], ["O", 0.9259, 0.1903, 0.77], ["Ti", 0.1372, 0.4931, 0.7615], ["O", 0.0904, 0.2277, 0.6477], ["Ti", 0.863, 0.8992, 0.5428], ["O", 0.7329, 0.9886, 0.5613], ["Be", 0.1705, 0.2295, 0.7536], ["Be", 0.4723, 0.8264, 0.6519], ["O", 0.6373, 0.6145, 0.9875], ["O", 0.8046, 0.82, 0.6559], ["O", 0.6353, 0.8485, 0.7731], ["Be", 0.2487, 0.537, 0.9002], ["O", 0.2068, 0.2247, 0.8044], ["O", 0.527, 0.2175, 0.954], ["Be", 0.1956, 0.1005, 0.8397], ["O", 0.9203, 0.3313, 0.5975], ["Ti", 0.86, 0.3301, 0.8055], ["Ti", 0.3179, 0.3341, 0.5599], ["Ti", 0.8407, 0.1375, 0.7223], ["O", 0.9499, 0.8278, 0.5927], ["O", 0.8004, 0.7875, 0.5039], ["Ti", 0.712, 0.0456, 0.8959], ["Be", 0.4112, 0.4288, 0.8767], ["Be", 0.9746, 0.2103, 0.6192], ["O", 0.5991, 0.1897, 0.6217], ["O", 0.3764, 0.3773, 0.986], ["O", 0.1312, 0.1297, 0.4712], ["O", 0.8776, 0.872, 0.9907], ["O", 0.5493, 0.9952, 0.8936], ["Be", 0.4144, 0.6999, 0.9101], ["Be", 0.1149, 0.5463, 0.5981], ["Ti", 0.1842, 0.3518, 0.6572], ["Be", 0.8771, 0.5796, 0.7629], ["O", 0.6433, 0.625, 0.4663], ["O", 0.5326, 0.7801, 0.5321], ["Be", 0.658, 0.3242, 0.8492], ["Ti", 0.9673, 0.9285, 0.8545], ["O", 0.7814, 0.4396, 0.956], ["Ti", 0.6016, 0.0381, 0.5958], ["Be", 0.4041, 0.0343, 0.8006], ["O", 0.1955, 0.6291, 0.7124], ["Be", 0.5703, 0.261, 0.9096], ["O", 0.3427, 0.8076, 0.8877], ["O", 0.6969, 0.2136, 0.8887], ["O", 0.6179, 0.1203, 0.471], ["O", 0.2669, 0.7634, 0.8126], ["Ti", 0.3971, 0.8691, 0.5324], ["Ti", 0.7872, 0.8078, 0.8084], ["Be", 0.3333, 0.6723, 0.7049], ["Ti", 0.05, 0.9808, 0.7583], ["O", 0.8095, 0.27, 0.6866], ["Ti", 0.5916, 0.6833, 0.7539], ["O", 0.6036, 0.3959, 0.6541], ["O", 0.3086, 0.9989, 0.9513], ["O", 0.6902, 0.4083, 0.5652], ["O", 0.8393, 0.4425, 0.7539], ["Be", 0.5517, 0.477, 0.5574], ["O", 0.4859, 0.4993, 0.5117], ["O", 0.9646, 0.5723, 0.5914], ["O", 0.5256, 0.3508, 0.8724], ["O", 0.9311, 0.0738, 0.6155], ["O", 0.0928, 0.8446, 0.8795], ["O", 0.3998, 0.5788, 0.8787], ["O", 0.2866, 0.5058, 0.7896], ["O", 0.3283, 0.0385, 0.8459], ["O", 0.4147, 0.7837, 0.6029], ["Ti", 0.3885, 0.966, 0.899], ["Be", 0.9984, 0.1706, 0.8983], ["Ti", 0.2813, 0.9935, 0.7027], ["O", 0.0717, 0.4864, 0.6549], ["O", 0.4787, 0.7511, 0.9503], ["O", 0.9653, 0.981, 0.5056], ["O", 0.8923, 0.7444, 0.8557], ["O", 0.7001, 0.0737, 0.741], ["O", 0.9151, 0.8932, 0.7861], ["O", 0.1604, 0.098, 0.7316], ["O", 0.1232, 0.1218, 0.9844], ["O", 0.4579, 0.0267, 0.5672], ["Be", 0.6699, 0.8351, 0.663], ["O", 0.5636, 0.5914, 0.5948], ["Be", 0.0818, 0.7176, 0.7283], ["O", 0.2811, 0.7637, 0.5075], ["O", 0.2524, 0.9349, 0.5725], ["Be", 0.6065, 0.1884, 0.7697], ["O", 0.047, 0.4165, 0.8051], ["O", 0.1774, 0.6712, 0.617], ["Be", 0.3202, 0.0616, 0.5777], ["O", 0.1152, 0.6173, 0.4741], ["O", 0.9767, 0.5045, 0.8992], ["O", 0.1401, 0.1713, 0.8825], ["O", 0.2893, 0.3065, 0.499], ["Be", 0.9407, 0.4601, 0.6267], ["O", 0.0113, 0.7085, 0.953], ["O", 0.581, 0.9306, 0.6426], ["O", 0.9308, 0.4666, 0.5019], ["O", 0.9384, 0.0034, 0.7047], ["O", 0.2785, 0.191, 0.5821], ["Be", 0.5107, 0.7072, 0.5747], ["O", 0.5437, 0.2597, 0.7292]]}, "structure_after_r2scan": {"lattice_angstrom": [[10.88, 0.0, 0.0], [0.0, 10.88, 0.0], [0.0, 0.0, 29.694]], "sites_fractional": [["Si", 0.0275, 0.0259, 0.4587], ["Si", 0.2299, 0.2348, 0.4557], ["Si", 0.0069, 0.5181, 0.4587], ["Si", 0.2229, 0.7136, 0.4613], ["Si", 0.5134, 0.0259, 0.4492], ["Si", 0.7286, 0.213, 0.4581], ["Si", 0.5287, 0.5265, 0.4618], ["Si", 0.7376, 0.7332, 0.4566], ["Si", 0.1176, 0.3761, 0.4133], ["Si", 0.3726, 0.1359, 0.4078], ["Si", 0.129, 0.8714, 0.4165], ["Si", 0.3752, 0.6198, 0.4156], ["Si", 0.6277, 0.3738, 0.4169], ["Si", 0.8768, 0.1193, 0.4122], ["Si", 0.6259, 0.8744, 0.4121], ["Si", 0.8774, 0.629, 0.4108], ["Si", 0.997, 0.2503, 0.3664], ["Si", 0.2498, 0.9974, 0.3669], ["Si", 0.0031, 0.7546, 0.3667], ["Si", 0.2502, 0.4977, 0.3676], ["Si", 0.5041, 0.258, 0.3658], ["Si", 0.7513, 0.9967, 0.3659], ["Si", 0.4964, 0.7484, 0.3675], ["Si", 0.7505, 0.4976, 0.3676], ["Si", 0.125, 0.125, 0.3206], ["Si", 0.375, 0.375, 0.3206], ["Si", 0.125, 0.625, 0.3206], ["Si", 0.375, 0.875, 0.3206], ["Si", 0.625, 0.125, 0.3206], ["Si", 0.875, 0.375, 0.3206], ["Si", 0.625, 0.625, 0.3206], ["Si", 0.875, 0.875, 0.3206], ["Si", 0.0, 0.0, 0.2748], ["Si", 0.25, 0.25, 0.2748], ["Si", 0.0, 0.5, 0.2748], ["Si", 0.25, 0.75, 0.2748], ["Si", 0.5, 0.0, 0.2748], ["Si", 0.75, 0.25, 0.2748], ["Si", 0.5, 0.5, 0.2748], ["Si", 0.75, 0.75, 0.2748], ["Si", 0.125, 0.375, 0.229], ["Si", 0.375, 0.125, 0.229], ["Si", 0.125, 0.875, 0.229], ["Si", 0.375, 0.625, 0.229], ["Si", 0.625, 0.375, 0.229], ["Si", 0.875, 0.125, 0.229], ["Si", 0.625, 0.875, 0.229], ["Si", 0.875, 0.625, 0.229], ["Si", 0.0, 0.25, 0.1832], ["Si", 0.25, 0.0, 0.1832], ["Si", 0.0, 0.75, 0.1832], ["Si", 0.25, 0.5, 0.1832], ["Si", 0.5, 0.25, 0.1832], ["Si", 0.75, 0.0, 0.1832], ["Si", 0.5, 0.75, 0.1832], ["Si", 0.75, 0.5, 0.1832], ["Si", 0.125, 0.125, 0.1374], ["Si", 0.375, 0.375, 0.1374], ["Si", 0.125, 0.625, 0.1374], ["Si", 0.375, 0.875, 0.1374], ["Si", 0.625, 0.125, 0.1374], ["Si", 0.875, 0.375, 0.1374], ["Si", 0.625, 0.625, 0.1374], ["Si", 0.875, 0.875, 0.1374], ["Si", 0.0031, 0.9987, 0.0906], ["Si", 0.2433, 0.2578, 0.0901], ["Si", 0.0012, 0.4985, 0.0895], ["Si", 0.2501, 0.7515, 0.091], ["Si", 0.498, 0.0018, 0.0908], ["Si", 0.7502, 0.249, 0.0909], ["Si", 0.5022, 0.4961, 0.094], ["Si", 0.7499, 0.7489, 0.0924], ["Si", 0.1234, 0.3843, 0.0373], ["Si", 0.3707, 0.1312, 0.0468], ["Si", 0.13, 0.8746, 0.0421], ["Si", 0.3818, 0.6242, 0.05], ["Si", 0.6202, 0.3714, 0.0464], ["Si", 0.8768, 0.1261, 0.0449], ["Si", 0.6259, 0.8746, 0.0467], ["Si", 0.8708, 0.6206, 0.0458], ["Si", 0.0142, 0.2275, 0.9955], ["Si", 0.2318, 0.0319, 0.9993], ["Si", 0.9763, 0.7655, 0.0023], ["Si", 0.2853, 0.4969, 0.9976], ["Si", 0.472, 0.2731, 0.0007], ["Si", 0.7749, 0.9738, 0.0033], ["Si", 0.526, 0.7236, 0.0046], ["Si", 0.7234, 0.5137, 0.0016], ["O", 0.0107, 0.7056, 0.6769], ["O", 0.3486, 0.3225, 0.6675], ["O", 0.8313, 0.5154, 0.6572], ["O", 0.3962, 0.6991, 0.7481], ["O", 0.2029, 0.4261, 0.5899], ["O", 0.2468, 0.3845, 0.8832], ["O", 0.7196, 0.0197, 0.9556], ["O", 0.9425, 0.2679, 0.8613], ["O", 0.3879, 0.086, 0.6806], ["O", 0.3411, 0.8392, 0.6741], ["O", 0.7668, 0.6617, 0.7695], ["Ti", 0.9686, 0.9334, 0.6448], ["Ti", 0.4853, 0.2351, 0.6746], ["O", 0.1546, 0.333, 0.7262], ["O", 0.572, 0.7286, 0.6778], ["Ti", 0.2472, 0.8169, 0.6192], ["O", 0.7524, 0.9358, 0.8455], ["Be", 0.6106, 0.9768, 0.7739], ["O", 0.1529, 0.6197, 0.8739], ["Ti", 0.8429, 0.3673, 0.5425], ["O", 0.9104, 0.0385, 0.894], ["O", 0.5229, 0.0703, 0.7953], ["O", 0.1434, 0.8277, 0.7449], ["Ti", 0.0022, 0.6673, 0.8954], ["Ti", 0.5427, 0.5573, 0.656], ["Ti", 0.8556, 0.3806, 0.9083], ["O", 0.8022, 0.2432, 0.5057], ["Be", 0.2051, 0.7578, 0.8637], ["Ti", 0.746, 0.4137, 0.6965], ["Ti", 0.3731, 0.6098, 0.8128], ["O", 0.0773, 0.0058, 0.817], ["O", 0.4757, 0.3596, 0.5808], ["Be", 0.1229, 0.6056, 0.6653], ["Be", 0.605, 0.3228, 0.6028], ["O", 0.6895, 0.2571, 0.8003], ["O", 0.4181, 0.9646, 0.4848], ["O", 0.9552, 0.2533, 0.9443], ["O", 0.1377, 0.9273, 0.6539], ["O", 0.3455, 0.9427, 0.7607], ["O", 0.0065, 0.6063, 0.7591], ["Ti", 0.8993, 0.6772, 0.6341], ["Be", 0.296, 0.8074, 0.7688], ["O", 0.7609, 0.4049, 0.855], ["O", 0.6245, 0.5325, 0.7158], ["O", 0.5421, 0.5983, 0.8023], ["O", 0.2762, 0.5773, 0.9492], ["O", 0.3902, 0.5645, 0.6697], ["Ti", 0.1266, 0.3029, 0.8507], ["O", 0.9123, 0.1809, 0.7714], ["Ti", 0.1284, 0.474, 0.7604], ["O", 0.0936, 0.214, 0.6462], ["Ti", 0.8654, 0.8934, 0.5421], ["O", 0.7338, 0.9803, 0.5621], ["Be", 0.167, 0.2124, 0.7546], ["Be", 0.4723, 0.82, 0.6506], ["O", 0.6273, 0.6222, 0.9862], ["O", 0.8038, 0.8083, 0.6557], ["O", 0.6236, 0.8356, 0.7756], ["Be", 0.2492, 0.5307, 0.8967], ["O", 0.201, 0.2102, 0.8059], ["O", 0.5195, 0.2126, 0.9551], ["Be", 0.1878, 0.0865, 0.8408], ["O", 0.9233, 0.3232, 0.5971], ["Ti", 0.8495, 0.3203, 0.8064], ["Ti", 0.3198, 0.3298, 0.5593], ["Ti", 0.8337, 0.123, 0.7234], ["O", 0.949, 0.8202, 0.5927], ["O", 0.8035, 0.7822, 0.5037], ["Ti", 0.7003, 0.0323, 0.8959], ["Be", 0.3934, 0.4037, 0.8737], ["Be", 0.9756, 0.202, 0.6185], ["O", 0.599, 0.182, 0.6216], ["O", 0.3769, 0.3833, 0.9848], ["O", 0.1315, 0.1287, 0.4729], ["O", 0.8771, 0.8713, 0.9883], ["O", 0.5399, 0.9734, 0.8946], ["Be", 0.3467, 0.7049, 0.9379], ["Be", 0.121, 0.5455, 0.5927], ["Ti", 0.1828, 0.3413, 0.6562], ["Be", 0.8714, 0.5691, 0.7622], ["O", 0.645, 0.6211, 0.4684], ["O", 0.5347, 0.7763, 0.5318], ["Be", 0.645, 0.3075, 0.8487], ["Ti", 0.9542, 0.9235, 0.8537], ["O", 0.7679, 0.4404, 0.956], ["Ti", 0.6032, 0.0301, 0.5958], ["Be", 0.3957, 0.0183, 0.8029], ["O", 0.1915, 0.6099, 0.7123], ["Be", 0.5556, 0.2441, 0.9089], ["O", 0.3086, 0.7907, 0.899], ["O", 0.6824, 0.1981, 0.8883], ["O", 0.6169, 0.1178, 0.4727], ["O", 0.2785, 0.7516, 0.8167], ["Ti", 0.3978, 0.8636, 0.5321], ["Ti", 0.7785, 0.7949, 0.8091], ["Be", 0.3306, 0.6332, 0.7087], ["Ti", 0.0466, 0.9597, 0.7583], ["O", 0.8048, 0.2571, 0.6878], ["Ti", 0.5863, 0.6726, 0.7521], ["O", 0.6054, 0.3881, 0.6534], ["O", 0.3031, 0.0043, 0.9518], ["O", 0.6914, 0.399, 0.565], ["O", 0.8313, 0.4326, 0.7542], ["Be", 0.5546, 0.4696, 0.5567], ["O", 0.486, 0.495, 0.5121], ["O", 0.9724, 0.5638, 0.5917], ["O", 0.5088, 0.3276, 0.8702], ["O", 0.9264, 0.0673, 0.6171], ["O", 0.0781, 0.8312, 0.876], ["O", 0.385, 0.5486, 0.8702], ["O", 0.2742, 0.4913, 0.7884], ["O", 0.3179, 0.0174, 0.8482], ["O", 0.4151, 0.7735, 0.6025], ["Ti", 0.3777, 0.9459, 0.9024], ["Be", 0.9866, 0.1621, 0.8997], ["Ti", 0.2821, 0.9846, 0.7036], ["O", 0.0683, 0.4705, 0.6579], ["O", 0.4493, 0.7712, 0.9617], ["O", 0.9671, 0.9812, 0.5071], ["O", 0.8725, 0.738, 0.8587], ["O", 0.6928, 0.0596, 0.743], ["O", 0.9107, 0.876, 0.7864], ["O", 0.1541, 0.0814, 0.733], ["O", 0.1197, 0.1243, 0.9848], ["O", 0.4582, 0.0189, 0.5684], ["Be", 0.6692, 0.8254, 0.6626], ["O", 0.5675, 0.5861, 0.594], ["Be", 0.0796, 0.6999, 0.7286], ["O", 0.2803, 0.7579, 0.509], ["O", 0.252, 0.931, 0.5739], ["Be", 0.5987, 0.1759, 0.7698], ["O", 0.0365, 0.4, 0.805], ["O", 0.1791, 0.6613, 0.618], ["Be", 0.3215, 0.0565, 0.5776], ["O", 0.1145, 0.6144, 0.4761], ["O", 0.9593, 0.5013, 0.9004], ["O", 0.1273, 0.157, 0.8829], ["O", 0.2904, 0.3033, 0.4992], ["Be", 0.9465, 0.4498, 0.6258], ["O", 0.0164, 0.7024, 0.9544], ["O", 0.5823, 0.9235, 0.643], ["O", 0.9313, 0.4629, 0.5024], ["O", 0.9338, 0.989, 0.7062], ["O", 0.2838, 0.1872, 0.5831], ["Be", 0.5114, 0.7002, 0.5733], ["O", 0.5415, 0.2501, 0.7288]]}, "definitions": "The barrier for holes is the channel's valence edge less the insulator's, and that for electrons is the insulator's conduction edge less the channel's. By our own rule, the glass's valence edge passes over one filled level for every 20 anions, which in oxides usually puts it 0.2 to 0.7 eV under the highest, and with nitrogen can put it further. Its conduction edge passes over up to as many empty levels that are spread over fewer than ten atoms.", "notes_on_the_results": {"why_null": "Most of this design's stacks have no gap, so charge can cross their interfaces and pin the line-up. The mean barriers are left null, as are those of each stack with no gap."}, "run_times": ["r²SCAN and HSE06 on the channel's crystal in our DFT code (8 atoms): 26 s on 16 vCPUs (Intel Xeon).", "melt, quench and vibrations of the glass with PET-MAD, 6 runs (120 atoms): 2,001 to 2,997 s each on 4 vCPUs (AMD EPYC, Intel Xeon).", "r²SCAN relaxation of the glass in our DFT code, 6 runs (120 atoms): 255 to 1,014 s each on 16 vCPUs (AMD EPYC, Intel Xeon).", "levels of the glass in our DFT code, once with HSE06 and twice with dielectric-dependent PBE0, 6 runs (120 atoms): 254 to 688 s each on 16 vCPUs (AMD EPYC, Intel Xeon).", "melt and quench of the insulator on the channel with PET-MAD, 10 runs (234 atoms): 1,028 to 6,361 s each on 16 vCPUs (AMD EPYC).", "r²SCAN relaxation of the stack in our DFT code, 10 runs (234 atoms): 130 to 381 s each on 16 vCPUs (AMD EPYC, Intel Xeon)."]}